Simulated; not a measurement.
{"title": "A matched pair for the selective deposition of HfO₂: Hf(NEtMe)₄, with no inhibitor, on Cu(111) and on methylated SiO₂", "precursor": "Hf(NEtMe)₄ [tetrakis(ethylmethylamido)hafnium]", "series": ["Selective deposition: each precursor, with no inhibitor, on two surfaces. The first is bare Cu(111), and the second is amorphous SiO₂ with 4.1 Si–CH₃ per nm²", "Selective deposition: Hf(NEtMe)₄ [tetrakis(ethylmethylamido)hafnium], with no inhibitor, on two surfaces. The first is bare Cu(111), and the second is each member in turn"], "method": "Plane-wave PAW DFT, on periodic slabs. Learned potentials quenched any glass and proposed the poses and paths, and r²SCAN+rVV10 refined the lowest, so it gives the structures, bond lengths and charges. The other functionals' energies are single points on those structures, with hybrids only where the slab has a gap. A lower pose or path may exist, and only a few sorts of first reaction were searched.", "known_errors": "Such calculations failed our test of whether they predict a measured selectivity. A kinetic rule, which we fixed beforehand, turned their energies into a call of growth on one surface, on the other, or with no selectivity. It was right for 22 of 50 published cases (44%), where always saying “no selectivity” is right for 25. Of the 25 selective cases it got 6 and had 3 backwards, and it called 9 of the other 25 selective. Where all the functionals agreed it was right for 19 of 38. On 24 further cases it got 11, as does that same guess. This tests the slabs, the energies and that rule together, and says nothing of any one energy's accuracy. The simpler comparisons of rates that are given here weren't tested themselves, and neither they nor the methods' agreement should be read as a forecast of whether or where a film grows. Each surface is one small, ideal patch, which is taken to stay as it is. A rate is that of the most reactive site that was found, however scarce, so a face with few such sites can seem as reactive as one with many. Steps, grain boundaries, dirt, later reactions, the precursor's decomposition in the gas and the growth of nuclei are left out, so a ratio of first steps' rates isn't a film's selectivity. This method's transition states missed our check against measurements: r²SCAN+rVV10 put 18 of 19, mostly of small molecules on silicon and metals, lower against the gas than experiments do, and was off by 0.38 eV on average (76% of their mean size, or 3.7 decades in a rate at 250 °C), and rev-vdW-DF2 by 0.30 eV (59%). A second check judged r²SCAN+rVV10's mean errors by pass marks that we fixed beforehand. Its measurements are mostly of small molecules, and its desorptions mostly of weakly bound ones, near 200 K. The 55 free-energy barriers to desorption from metals were 22% off, mostly too high, which passes, but is no better than guessing one value for all (rev-vdW-DF2 was 30% off, mostly too low, and misses). Without Au and Ag r²SCAN+rVV10's error is 32%, which would miss. The 31 on bare oxides and graphite were 18% off, which passes (rev-vdW-DF2 was 29% off, and misses). The 20 prefactors of desorption were 1.5 decades off, mostly too high, which only just passes, but is no better than guessing one value for all. The 16 free-energy barriers to a first reaction on metals were 26% off, mostly too low, which misses (rev-vdW-DF2 was 26% off, mostly too low, and misses). The 14 free-energy barriers to a layer's decomposition on metals were 51% off, mostly too high, which misses, and is no better than guessing one value for all (rev-vdW-DF2 was 50% off, and misses). The worst was four times too high, in a perfect layer that left its fragments no free site, and 3 more layers gave no value. The 10 chances that a precursor reacts at a collision were 4.2 decades off, too high in 8, which misses, and is no better than guessing one value for all (rev-vdW-DF2 was 4.0 decades off, too high in 8, and misses). About half of those references are our estimates from the dose that saturates a face, whereas the calculation is for its best site. The 12 chances that H₂ or CH₄ reacts at a collision with a metal were 1.6 decades off, too high in 12, which passes (rev-vdW-DF2 was 1.0 decades off, too high in 10, and passes). The 43 full layers' densities were 27% off, which misses. On metals the outcome was right for 42 of 43 molecules that react on heating, and 18 of 27 that leave whole, which misses. Another 5 of its slowest cases hadn't ended. No rate was checked for a precursor of Mo, Ru or Hf, on a native oxide, or for any precursor on a layer. The methylated SiO₂ slab may not be in its lowest form. ", "definitions": "Energies are electronic ones, in eV, with no zero-point term. A binding energy, a top and a reaction energy count from the surface and the molecule apart, and are negative where they lie lower. A reaction's top is its highest saddle, or what stands in for one, and its products may lie higher still. Its barrier is that top above the whole molecule's bound state, as it's given. No barrier was searched between that state and the gas or a path's start, so the desorption barrier is taken as the binding's size. A reaction's values are those of the site where its path was followed, and its product may lie lower at another. A table of the fastest reaction's rates takes each method's own fastest at each temperature. A star marks what is bound to the surface, and ·H a molecule or ligand that has taken up a hydrogen.", "rates": {"about": "Rates are by transition-state theory, from each named method's energies on r²SCAN+rVV10's structures, with a value for each temperature. The spread is the range of the methods' logarithms. rev-vdW-DF2 and optB88-vdW are close kin, so their agreement shows little. Gases are ideal, with their translation, rigid rotation, symmetry number and spin. Calculated vibrations are r²SCAN+rVV10's harmonic ones, of the whole molecule and of the surface's light atoms that it engages. A small imaginary one counts as real, and any under 50 cm⁻¹ is raised to that. Estimated vibrations come from a rule of ours, which turns a gas's rigid motions into soft vibrations and is fitted to calculated ones, so their prefactors are only typical ones. On 919 calculated states, most of them outside that fit, it misses the free energy's thermal part by 12% on average (about 13-fold in a rate at 280 °C), and by far more with bulky ligands, so it's shifted to match a like calculated state where there is one. Every site is taken to cover 0.2 nm², to match the calculated one, to ignore its neighbours and to trap each molecule that strikes it while it's empty. Desorption follows from that by detailed balance. “At once” marks a constant over kT/h, about 10¹³ s⁻¹, where this theory fails and no spread is given. A reaction's rate is how fast an unreacted site is converted for good, if that were its only reaction. A product can fall back until its by-product leaves, or until a further step uses it up, which is assumed to take a second. Only the time that a site spends unreacted is counted, so a rate can exceed that step's. An H atom that splits off an arriving molecule on a metal is assumed not to return. The rate includes the wait for a molecule, so it can't exceed the collisions, and methods that all reach that limit may still differ on the barrier. Tunnelling, other conformers and a weakly bound molecule's free gliding are left out, so the spread isn't the whole error. These are single steps on an ideal face, and not rates of growth.", "celsius": [150, 250, 350], "pressures_Pa": {"precursor": 10}}, "surfaces": {"Cu(111)": {"is": "bare Cu(111)", "work_function_eV": {"r²SCAN+rVV10": 4.94}}, "methylated SiO₂": {"is": "amorphous SiO₂ with 4.1 Si–CH₃ per nm²", "note": "This is one patch of 1.5 nm² of one glass, whose sites differ from each other and from other patches'. It has strained small rings, and hollows about 5 Å deep. Its CH₃ are crowded, so taking one off can also release strain.", "slab's_band_edges_from_the_vacuum_eV": {"r²SCAN+rVV10": {"highest_filled": -7.25, "lowest_empty": -1.11}, "HSE06-D3(BJ)": {"highest_filled": -7.93, "lowest_empty": -0.94}}}}, "precursor_on_the_clean_surfaces": {"Cu(111)": {"cell": "1.48 nm², 108 atoms before the gas, 3×3 k-points and 510 eV", "whole_molecule": {"held_by": "3 bonds between its Hf and the face's Cu and 2 bonds between its N and the face's Cu", "shortest_distances_Å": {"its Hf to the face's Cu": 3.02, "its N to the face's Cu": 2.22}, "its_most_stretched_bond": "Hf–N, by 4%", "bader_charge_of_the_bound_molecule_e": 0.11, "binding_energy_eV": {"r²SCAN+rVV10": -1.93, "rev-vdW-DF2": -1.32, "optB88-vdW": -1.54, "spread": "0.61 eV (32%)"}, "vibrations": "calculated", "desorption": {"log10_prefactor_per_second_at_250_C": 21.7, "log10_rate_constant_per_second": {"r²SCAN+rVV10": [-0.3, 3.9, 6.7], "rev-vdW-DF2": [6.9, 9.7, 11.6], "optB88-vdW": [4.3, 7.7, 9.9], "spread": [7.2, 5.8, 4.9]}}}, "fastest_reaction_by_r²SCAN+rVV10_at_250_C": {"equation": "Hf(NEtMe)₄ → C₁₂H₃₁HfN₄* + H*, by C–H scission", "doubts": ["Some of these results are doubtful; see the notes after them."], "sort": "scission of one of its C–H bonds", "lengths_at_its_top_Å": {"C–H, parting": 1.64}, "bader_charge_of_the_gas's_atoms_at_its_end_e": 0.3, "barrier_eV": {"r²SCAN+rVV10": 0.6, "rev-vdW-DF2": 0.56, "optB88-vdW": 0.61, "spread": "0.05 eV (8%)"}, "top_eV": {"r²SCAN+rVV10": -1.33, "rev-vdW-DF2": -0.76, "optB88-vdW": -0.93, "spread": "0.57 eV (43%)"}, "reaction_energy_eV": {"r²SCAN+rVV10": -1.64, "rev-vdW-DF2": -1.05, "optB88-vdW": -1.23, "spread": "0.59 eV (36%)"}, "vibrations": "calculated and estimated", "log10_prefactor_per_second_at_250_C": 13.6, "notes_on_the_results": {"doubts": ["By r²SCAN+rVV10 at 250 °C its H could return within a second, so its rate holds only if that H is carried off."]}}, "log10_rate_of_the_fastest_reaction_per_site_per_second": {"r²SCAN+rVV10": [4.1, 4.1, 4.0], "rev-vdW-DF2": [4.1, 3.6, 2.6], "optB88-vdW": [4.1, 4.0, 3.7], "spread": [0.0, 0.5, 1.4]}, "other_reactions": [{"equation": "Hf(NEtMe)₄ → Hf(NEtMe)₃* + NEtMe*", "doubts": ["Some of these results are doubtful; see the notes after them."], "r²SCAN+rVV10": {"top_eV": -1.52, "reaction_energy_eV": -2.09}, "notes_on_the_results": {"doubts": ["At 250 °C its product mostly falls back.", "Its reaction energy is that of a lower form of the product, to which no way was calculated."]}}]}, "methylated SiO₂": {"cell": "1.45 nm², 113 atoms before the gas, 1×1 k-points and 540 eV", "whole_molecule": {"held_by": "no bond or hydrogen bond, going by distances", "shortest_distances_Å": {"its H to the face's H": 2.14}, "bader_charge_of_the_bound_molecule_e": 0.02, "binding_energy_eV": {"r²SCAN+rVV10": -0.86, "rev-vdW-DF2": -0.78, "optB88-vdW": -1.23, "HSE06-D3(BJ)": -1.02, "ωB97M-V": -0.98, "spread": "0.45 eV (52%)"}, "vibrations": "calculated", "desorption": {"log10_prefactor_per_second_at_250_C": 19.2, "log10_rate_constant_per_second": {"r²SCAN+rVV10": [10.4, 12.1, "at once"], "rev-vdW-DF2": [11.3, 12.8, "at once"], "optB88-vdW": [6.0, 8.5, 10.2], "HSE06-D3(BJ)": [8.4, 10.5, 11.9], "ωB97M-V": [8.8, 10.8, 12.2], "spread": [5.3, 4.3, null]}}}, "fastest_reaction_by_r²SCAN+rVV10_at_250_C": {"equation": "Hf(NEtMe)₄ → Hf(NEtMe)₃* + NEtMe*, opening one of the face's Si–O bonds", "doubts": ["Some of these results are doubtful; see the notes after them."], "sort": "scission of its Hf–NEtMe bond", "lengths_at_its_top_Å": {"Hf–N, parting": 2.42, "O–Si, parting": 2.18, "Hf–O, forming": 2.16, "N–Si, forming": 1.89}, "bader_charge_of_the_gas's_atoms_at_its_end_e": -0.05, "barrier_eV": {"r²SCAN+rVV10": 1.61, "rev-vdW-DF2": 1.69, "optB88-vdW": 1.72, "HSE06-D3(BJ)": 1.79, "ωB97M-V": 1.48, "spread": "0.31 eV (19%)"}, "top_eV": {"r²SCAN+rVV10": 0.75, "rev-vdW-DF2": 0.91, "optB88-vdW": 0.49, "HSE06-D3(BJ)": 0.77, "ωB97M-V": 0.5, "spread": "0.42 eV (56%)"}, "reaction_energy_eV": {"r²SCAN+rVV10": -0.5, "rev-vdW-DF2": -0.38, "optB88-vdW": -0.9, "HSE06-D3(BJ)": -0.65, "ωB97M-V": -0.73, "spread": "0.52 eV (104%)"}, "vibrations": "calculated", "log10_prefactor_per_second_at_250_C": 7.2, "notes_on_the_results": {"doubts": ["Another proposed path, which might be lower, came to nothing in DFT.", "One of its bonds parts where no saddle was located, so its saddle is that of another stage.", "Its reaction energy is that of a lower form of the product, to which no way was calculated."]}}, "log10_rate_of_the_fastest_reaction_per_site_per_second": {"r²SCAN+rVV10": [-19.1, -17.0, -15.6], "rev-vdW-DF2": [-21.0, -18.5, -16.9], "optB88-vdW": [-16.0, -14.5, -13.5], "HSE06-D3(BJ)": [-19.3, -17.2, -15.7], "ωB97M-V": [-16.1, -14.6, -13.6], "spread": [5.0, 4.0, 3.4]}}}, "comparison": {"about": "These are calculated steps on ideal slabs, and no forecast of whether or where a film grows, even where the methods agree. A rule that we built on such steps called 22 of 50 published cases of selective deposition rightly (44%), where always saying “no selectivity” gets 25. What follows comes from the same states as the rates above. The precursor's uptake is how often an empty site gains it for at least a second. Where the bound molecule stays that long, every collision is assumed to count, less any that a calculated saddle before that state turns back. Otherwise it's the collisions times the chance of its likeliest reaction that leaves its central atom there. It has a range where a product can fall back or carry that atom off, or where the whole molecule, if it ignored its neighbours, would fill most sites but leaves within a second, as the further step that uses that state up takes a second or no time. Where r²SCAN+rVV10 has a by-product leave within that second, its calculated exit is the further step, and gives no range.", "log10_of_the_precursor's_uptake_on_Cu(111)_over_that_on_methylated SiO₂": {"r²SCAN+rVV10": [23.2, 21.1, 19.7], "rev-vdW-DF2": [25.1, 22.2, 19.4], "optB88-vdW": [20.1, 18.5, 17.2], "spread": [5.0, 3.7, 2.5]}, "at_250_C": "By r²SCAN+rVV10, on Cu(111) the precursor is taken up by reacting (Hf(NEtMe)₄ → C₁₂H₃₁HfN₄* + H*, by C–H scission), at about 10^4 s⁻¹. On Cu(111) that holds only if the H that it loses doesn't return. On methylated SiO₂ the precursor is taken up by reacting (Hf(NEtMe)₄ → Hf(NEtMe)₃* + NEtMe*, opening one of the face's Si–O bonds), at under 10^-10 s⁻¹. On methylated SiO₂ part of that reaction's way has no calculated top, so the rate may be too high. On methylated SiO₂ that reaction may have an easier way than the one that is given, so the rate may be too low. Its calculated uptake is at least tenfold faster on Cu(111) by all 3 methods."}, "run_times": {"about": "Measured hours of all the calculations that this pair draws on, most of which other records share. A card is a GPU.", "programs": ["dft", "dft", "PET-MAD-S 1.6.0", "dft-python", "simple-dftd3 1.7"], "r²SCAN+rVV10": {"core_hours": 1218.03}, "rev-vdW-DF2": {"core_hours": 55.32}, "optB88-vdW": {"core_hours": 50.69}, "HSE06-D3(BJ)": {"core_hours": 13.65}, "ωB97M-V": {"core_hours": 76.48, "card_hours": 0.01}, "searches, and other runs": {"core_hours": 202.54, "card_hours": 0.07}}}